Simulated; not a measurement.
{"formula": "Mg14SiBi", "space_group": "Amm2", "property": "plasma frequency and Fermi velocity", "method": {"name": "r²SCAN", "program": "The DFT code and BoltzTraP2 26.3.1", "known_error": "In our tests on 28 metals, its plasma frequencies missed the measured ones by 13% in the median and were mostly too high, most of all in the magnets Fe and FeSn, at 1.7 and 2.6 times the measured."}, "notes": ["BoltzTraP2 interpolated the bands from 5211 irreducible k-points. The sums over the Fermi surface are at 300 K, without spin–orbit coupling. The plasma frequency is Drude's, unscreened. All electrons are taken to have one mean free path λ, which isn't calculated. Correlations that make electrons heavier are left out."], "caution": "The crystal's structure or ground state is in some doubt; see the notes after the results.", "structure": {"cell": {"a": 10.201, "b": 6.495, "c": 10.837}, "sites": [["Mg", "2a", 0, 0, 0.0012], ["Mg", "2a", 0, 0, 0.5], ["Mg", "4c", 0.2442, 0, 0.6746], ["Mg", "4c", 0.2555, 0, 0.1719], ["Mg", "4d", 0, 0.247, 0.2523], ["Mg", "4e", 0.5, 0.2477, 0.7524], ["Mg", "8f", 0.2552, 0.2412, 0.9233], ["Si", "2b", 0.5, 0, 0.0133], ["Bi", "2b", 0.5, 0, 0.5059]], "relaxed_in": "r²SCAN", "starting_structure": "a calculated one from the Alexandria database"}, "values": {"plasma_frequency_eV": 5.19, "rms_fermi_velocity_1e5_m_per_s": 7.97, "resistivity_times_mean_free_path_1e-16_ohm_m2": 15.5, "lowest_plasma_frequency_eV": 4.99, "highest_plasma_frequency_eV": 5.34, "resistivity_times_mean_free_path_along_best_axis_1e-16_ohm_m2": 14.6, "resistivity_times_mean_free_path_along_worst_axis_1e-16_ohm_m2": 16.8}, "ground_state": {"method": "r²SCAN", "program": "dft", "energy_above_hull_meV_per_atom": 123, "magnetic_order": "none"}, "notes_on_the_results": {"notes": ["The plasma frequency is 5.34 eV along b, 5.23 along a and 4.99 along c, with a root mean square of 5.19. On their own k-mesh, these sums have 0.36 states per eV and atom at the Fermi level.", "The resistivity times λ is 14.6 × 10⁻¹⁶ Ω m² along b, 15.2 along a and 16.8 along c, with a harmonic mean of 15.5.", "The remaining notes are on the crystal's structure and ground state.", "Another structure of this formula, one from the Materials Project in space group P-6m2, lies 23 meV per atom below the crystal."]}, "run_times": {"this_property": ["r²SCAN single point with band energies, 13 runs (16 atoms, 120 k-points): from 19 s (bands at 52 k-points) to 4.5 min (bands at 1,799 k-points) on 16 vCPUs, summing to 23 min.", "BoltzTraP2, band interpolation and Boltzmann transport, 5 runs (16 atoms, 8 bands): from 3 s (52 irreducible k-points) to 16 s (1,799 irreducible k-points) on 4 vCPUs (AMD EPYC), summing to 32 s.", "BoltzTraP2, band interpolation and Boltzmann transport (16 atoms, 8 bands, 5,211 irreducible k-points): 88 s on 32 vCPUs (AMD EPYC).", "Together these used 7.0 vCPU-hours."]}}